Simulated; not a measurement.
{"formula": "BaMg3Zn2", "space_group": "P6/mmm", "property": "orbital make-up of the electronic states", "method": {"name": "r²SCAN, with Löwdin's projections of the states", "program": "our DFT code", "known_error": "In our tests on 61 crystals, our DFT code and VASP agreed within 0.05 eV on a centre and 1 point on a share nine times in ten, but another choice of orbitals often changes a share by 10 to 60% of itself, and typically moves a centre by 0.1 eV, or by 0.3 for an early metal's d and 0.7 for a metal's p."}, "notes": ["Our DFT code projects the states on free atoms' orbitals, made orthogonal by Löwdin's method, and our own script averages over energy, so counts and shares are approximate.", "A shell's centre is the mean energy of the middle 80% of its filled states, over all its element's atoms, and its marks are the means around their 10% and 90% points. Its count includes its share of the bonds, so a formally empty shell has one too.", "In our tests against measurement (in arXiv:1505.05245 and arXiv:2007.11150), r²SCAN put the d states of Zn and Cd 1.6 to 3.2 eV too high.", "Energies are from the Fermi level, and states are counted down to −17 eV. A shell may have gaps between its marks, so its centre is a mean and needn't be a level. Weight in a distant band can pull a mark far out, and the centre too.", "Densities of states are of both spins, and are converged to about 5%, except beside narrow peaks and in dips. Those at the Fermi level are averaged over about 0.1 eV, so beside a steep edge they take in its tail.", "The empty d shell of Ba is projected on for the shares, and not for the counts.", "The d shell of Ba is wide enough to take in part of the neighbours' states, so its weight at the Fermi level can be too high.", "These states are calculated without spin–orbit coupling, which would split Ba 5p."], "caution": "Some of these results are doubtful; see the notes after them.", "structure": {"cell": {"a": 10.539, "c": 4.68}, "sites": [["Ba", "1a", 0, 0, 0], ["Ba", "2d", "1/3", "2/3", 0.5], ["Mg", "3f", 0.5, 0, 0], ["Mg", "6k", 0.2997, 0, 0.5], ["Zn", "6l", 0.1885, 0.377, 0]], "relaxed_in": "r²SCAN", "starting_structure": "a calculated one from the Alexandria database"}, "values": {"filled_shells": {"Ba 5p": {"electrons_per_atom": 6.0, "centre_eV": -13.78, "lower_mark_eV": -14.1, "upper_mark_eV": -13.6}, "Zn 3d": {"electrons_per_atom": 10.0, "centre_eV": -7.39, "lower_mark_eV": -7.5, "upper_mark_eV": -7.3}}, "states_at_the_fermi_level_per_eV_per_atom": 0.48, "mean_states_per_eV_per_atom_in_ranges_from_the_fermi_level": {"−1.5 to 0 eV": 0.47, "−0.3 to 0 eV": 0.5, "0 to 0.3 eV": 0.45, "0 to 1.5 eV": 0.5}, "shares_at_the_fermi_level_percent": {"Ba 5d": 33, "the rest": 66}, "states_at_the_fermi_level_per_eV_per_atom_of_its_element": {"Ba 5d": 0.97, "Zn 3d": 0.005}}, "ground_state": {"method": "r²SCAN", "program": "our DFT code", "energy_above_hull_meV_per_atom": 13, "magnetic_order": "none"}, "notes_on_the_results": {"notes": ["Within 1.5 eV of the Fermi level the density of states, per eV and atom and averaged over about 0.1 eV, is highest (0.68) at +0.85 eV. It stays above half of that from −1.68 to +1.18 eV, which reaches beyond those 1.5 eV. Within 1.5 eV of the Fermi level it is lowest (0.34) at +1.25 eV.", "The rest of the states lies in shells that aren't named, such as most elements' outer s, or in no orbital, as between the atoms. At the Fermi level it is so large that the named shells are a poor description. Most metals' empty p shells aren't projected on, so their neighbours' counts and shares take in part of that weight."]}, "run_times": {"this_property": ["Our DFT code, r²SCAN single point with density of states, 2 runs (18 atoms, 128 k-points, 896-point k-mesh for the density of states): 34 to 37 s each on 16 vCPUs (AMD EPYC).", "Of these, the runs added for the analysis of the shells (methods run: r²SCAN) used 9.1 vCPU-minutes.", "Of these, the runs added for the analysis of the Fermi level (methods run: r²SCAN) used 9.9 vCPU-minutes.", "A calculation may also rest on runs that weren't added for it."]}}